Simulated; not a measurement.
{"title": "On MnCl₂(10-14), one Mn atom takes 2 C₂H₅ in exchange for the surface's halide", "sort": "ligand exchange", "process": "A model of a step in thermal atomic layer etching. Materials and reagents are varied systematically, so this pair needn't be a known or workable etch.", "surface": "MnCl₂(10-14). The reacting atom is one of the top Mn atoms, chosen for its low coordination. It starts with 5 Cl as neighbours, of which no Cl is terminal.", "notation": "Each energy is that of its equation's right side less the left, so it's negative where energy is released. What isn't in square brackets is a gas.", "series": [{"series": "On chlorides, heavier halides and chlorinated surfaces, a metal atom takes 2 C₂H₅ in exchange for the surface's halide", "what_changes": "the surface", "here": "MnCl₂(10-14)"}, {"series": "On the (10-14) face of a dichloride of the CdCl₂ type, a metal atom takes 2 C₂H₅ in exchange for the surface's halide", "what_changes": "the compound", "here": "MnCl₂"}, {"series": "On MnCl₂(10-14), one Mn atom takes 2 of an anionic ligand in exchange for the surface's halide", "what_changes": "the ligand", "here": "C₂H₅"}, {"series": "On MnCl₂(10-14), one Mn atom takes one C₂H₅ after another", "what_changes": "their number", "here": 2}, {"series": "On chlorides, heavier halides and chlorinated surfaces, a metal atom takes as many C₂H₅ as its valence", "what_changes": "the surface", "here": "MnCl₂(10-14)"}], "method": {"slab": "The slab was cut from the crystal, at r²SCAN+rVV10's lattice, as a stoichiometric and nonpolar one whose ending the learned potential PET-MAD chose. Both its sides were relaxed in r²SCAN+rVV10 before its lowest atoms were held. Its ions start in high spin, all parallel. The searches for lower electronic states keep that order, and no Hubbard U is used. For this record DFT relaxed all but the 18 held atoms of the slab's 72 (Mn₂₄Cl₄₈), in a periodic cell of 13.15 by 13.15 Å at 66° (1.58 nm²) that is 27.5 Å high.", "dft": "Plane-wave PAW DFT in our DFT code, with a cutoff of 570 eV (around which the plane waves fade out), the Γ point alone, Gaussian smearing of 0.02 eV and a dipole correction. Each gas is one molecule in a box, at the same cutoff. Structures were converged on r²SCAN+rVV10's own forces, to 0.03 eV/Å unless a doubt says otherwise, by our optimiser, in which a learned potential only chooses the next point. Each energy is then a single point with a search for lower electronic states, magnetic ones included. The values in HSE06-D3(BJ), rev-vdW-DF2, RPBE and ωB97M-V are such single points on r²SCAN+rVV10's structures, and not those methods' own minima or saddles. RPBE has no dispersion term, so can put a state that dispersion binds, as it does a large adsorbed molecule, far too high.", "search": "Each changed surface was searched with the potential PET-MAD-S 1.6, learned from r²SCAN without spin, with D3(BJ) added, in 144 to 480 relaxations from random starts, short hot dynamics, ligands placed anew and hops of anions. That potential was shown Mg in place of Mn. The lowest forms were then annealed and ranked again by a second learned potential, for further starts. Only forms in which every ligand is whole and bonded to the reacting atom, and no other metal atom has moved by over 1.6 Å, were counted. Those counts include a deeper search, from new starts and with more moves of anions, for the surface with 2 C₂H₅ on its Mn atom and 2 Cl fewer and the surface without its Mn atom and 2 Cl. The vacancy was also searched without the limit on moves, which gained 0.1 eV at most. Molecules' shapes and spins were searched with the learned potential OrbMol-v2. DFT relaxed the lowest one or few of each, and its own lowest is given. A lower form may exist.", "crystal": "The bulk crystal is MnCl₂ in the space group R-3m, relaxed in r²SCAN+rVV10, with a 7×7×7 mesh of k-points. It starts as a ferromagnet, and its largest moment in μB ends at 4.6 in HSE06-D3(BJ), 4.6 in RPBE, 4.5 in rev-vdW-DF2, 4.6 in r²SCAN+rVV10 and 4.6 in ωB97M-V."}, "known_errors": ["This sort missed our check against the temperatures at which chlorosilanes and TiCl₄ begin to etch fluoride powders, which tests only an order. Over 17 cases, the energy of an atom's whole removal from one flat face in r²SCAN+rVV10 put 28 of 38 like pairs (74%) in the measured order, where the mark was 75% and chance gives 50%. Those cases rest on seven slabs, and no other ligand or sort of surface was tested.", "A search with twice the effort and another seed led DFT to a form of one of the changed surfaces over 0.1 eV lower in 11 of 46 repeated cases (by up to 1.33 eV). Those repeats were made without any deeper search. On halides, slabs with 1.5 to 2.1 times the atoms changed 12 cases' energies by 0.076 eV on average (2.1% of their mean size), and by at most 0.22. VASP, on the same structures and where it found the same total moments, changed 26 cases' energies by 0.035 eV on average (1.3% of their mean size), and by at most 0.18. A finer k-mesh changed 24 cases' energies by 0.007 eV on average (0.2% of their mean size), and by at most 0.08.", "With two or more ligands on the atom, one search alone can miss a far lower form. ", "Molecules and crystals passed our check of the changes between like cases, against measured or tabulated enthalpies, which include the vibrations that these energies lack. r²SCAN+rVV10's mean errors, with their shares of the enthalpies' mean size, were 0.17 eV (5%) for 19 sublimations of halides, 0.10 eV (9%) for 13 gaseous dimers and adducts, 0.31 eV (33%) for 9 gas reactions that each exchange two to four F for Cl (half of it from InF₃ alone) and 0.33 eV (35%) for 4 reactions that form gaseous acetylacetonates. In the first two groups its values mostly lie above the enthalpies. On r²SCAN+rVV10's structures the four shares were 4, 8, 50 and 52% in HSE06-D3(BJ); 11, 10, 39 and 46% in rev-vdW-DF2; 43, 42, 41 and 53% in RPBE; 4, 5, 35 and 24% in ωB97M-V.", "Energies are electronic ones, extrapolated to no smearing, with no zero-point, thermal or entropy terms and no spin–orbit coupling. They hold for this slab and coverage, and the slab's size wasn't varied for this case.", "These are differences between minima. No barrier was calculated, nor any decomposition of the ligands, and each gas is the one written molecule, though some would condense or form larger ones."], "values": [{"quantity": "energy to take up the last ligand from its acid", "definition": "[the surface with 1 C₂H₅ on its Mn atom and 1 Cl fewer] + C₂H₆ → [the surface with 2 C₂H₅ on its Mn atom and 2 Cl fewer] + HCl", "eV": {"r²SCAN+rVV10": 2.69, "HSE06-D3(BJ)": 2.7, "rev-vdW-DF2": 2.52, "RPBE": 2.74, "ωB97M-V": 2.73}, "agreement": "The 4 methods with dispersion agree on the sign, and span 0.21 eV, or 8% of r²SCAN+rVV10's value. RPBE, without dispersion, has the same sign as r²SCAN+rVV10."}, {"quantity": "energy for the atom to leave with its ligands", "definition": "[the surface with 2 C₂H₅ on its Mn atom and 2 Cl fewer] → [the surface without its Mn atom and 2 Cl] + Mn(C₂H₅)₂", "eV": {"r²SCAN+rVV10": 2.09, "HSE06-D3(BJ)": 2.24, "rev-vdW-DF2": 1.68, "RPBE": 0.13, "ωB97M-V": 2.34}, "agreement": "The 4 methods with dispersion agree on the sign, and span 0.66 eV, or 32% of r²SCAN+rVV10's value. RPBE, without dispersion, has the same sign as r²SCAN+rVV10."}, {"quantity": "energy for the atom to leave as its plain halide", "definition": "[the starting surface] → [the surface without its Mn atom and 2 Cl] + MnCl₂", "eV": {"r²SCAN+rVV10": 2.81, "HSE06-D3(BJ)": 3.01, "rev-vdW-DF2": 2.31, "RPBE": 1.07, "ωB97M-V": 3.09}, "agreement": "The 4 methods with dispersion agree on the sign, and span 0.78 eV, or 28% of r²SCAN+rVV10's value. RPBE, without dispersion, has the same sign as r²SCAN+rVV10."}, {"quantity": "energy of the whole removal from this site", "definition": "[the starting surface] + 2 C₂H₆ → [the surface without its Mn atom and 2 Cl] + Mn(C₂H₅)₂ + 2 HCl", "eV": {"r²SCAN+rVV10": 7.52, "HSE06-D3(BJ)": 7.65, "rev-vdW-DF2": 6.79, "RPBE": 5.59, "ωB97M-V": 7.76}, "agreement": "The 4 methods with dispersion agree on the sign, and span 0.97 eV, or 13% of r²SCAN+rVV10's value. RPBE, without dispersion, has the same sign as r²SCAN+rVV10."}, {"quantity": "energy of the whole removal from the bulk crystal", "definition": "[one Mn atom's share of the bulk crystal] + 2 C₂H₆ → Mn(C₂H₅)₂ + 2 HCl", "eV": {"r²SCAN+rVV10": 7.0, "HSE06-D3(BJ)": 7.05, "rev-vdW-DF2": 6.37, "RPBE": 5.38, "ωB97M-V": 7.14}, "agreement": "The 4 methods with dispersion agree on the sign, and span 0.77 eV, or 11% of r²SCAN+rVV10's value. RPBE, without dispersion, has the same sign as r²SCAN+rVV10."}], "notes": ["In the search for the surface with 2 C₂H₅ on its Mn atom and 2 Cl fewer, the learned potential met a form 0.17 eV below its own lowest, in which a ligand broke up or bonded to another atom than a metal's, and which DFT didn't calculate. That form was passed over, so the state may be metastable."], "states": {"about": "All of these are r²SCAN+rVV10's, unless a key names another method. An atom's number is its place in the cell, and a bonded neighbour is any atom within about 1.3 times the sum of the covalent radii. Atoms' moments are Hirshfeld's. A slab's gap and edges are those of the whole thin slab at its k-points, surface states and underside included, so they aren't the material's own. Where a molecule has no bound empty level, its LUMO is a state of its box. The dipole is the whole cell's, and is positive where its positive end is on top. Numbers differ from state to state. Positions are those of the reacting atom, its ligands and their bonded neighbours, or of the atoms around a vacancy, with the vacuum along +z.", "each": [{"state": "the starting surface", "formula": "Mn₂₄Cl₄₈", "bonded_neighbours_Å": {"Mn10": "Cl62 2.41, Cl61 2.41, Cl28 2.46, Cl59 2.59, Cl60 2.59"}, "bonds_that_tie_it_to_the_surface_Å": {"Mn10": [2.41, 2.41, 2.46, 2.59, 2.59]}, "bader_charges_e": {"Mn10": 1.41}, "moments_muB": {"cell": 120.0, "Mn10": 4.63, "sizes on the other Mn": "4.61 to 4.63"}, "gap_eV": {"r²SCAN+rVV10": 2.5, "HSE06-D3(BJ)": 4.2}, "band_edges_from_the_vacuum_eV": {"r²SCAN+rVV10": {"highest_filled": -6.2, "lowest_empty": -3.71}, "HSE06-D3(BJ)": {"highest_filled": -7.09, "lowest_empty": -2.89}}, "dipole_e_Å": 0.0, "positions_Å": "Mn10 12.88 0.41 13.81; Cl28 13.06 0.14 11.37; Cl59 15.41 -0.12 13.95; Cl60 12.34 -2.12 13.95; Cl61 13.61 2.65 14.31; Cl62 10.54 0.65 14.31"}, {"state": "the surface with 1 C₂H₅ on its Mn atom and 1 Cl fewer", "formula": "Mn₂₄C₂H₅Cl₄₇", "other_starts_relaxed_by_dft_lie_higher_by_eV": [0.0, 0.04], "bonded_neighbours_Å": {"Mn10": "C72 2.25, Cl61 2.43, Cl28 2.46, Cl59 2.54"}, "bonds_that_tie_it_to_the_surface_Å": {"Mn10": [2.43, 2.46, 2.54]}, "ligands'_bonds_to_metal_atoms_Å": ["C₂H₅: C72–Mn10 2.25, C72–Mn22 2.25"], "rise_from_its_starting_place_Å": -0.03, "bader_charges_e": {"Mn10": 1.37, "C72": -0.56, "sum over the ligands": -0.56}, "moments_muB": {"cell": 120.0, "Mn10": 4.63, "sizes on the other Mn": "4.60 to 4.64"}, "gap_eV": {"r²SCAN+rVV10": 1.82, "HSE06-D3(BJ)": 3.35}, "dipole_e_Å": 0.11}, {"state": "the surface with 2 C₂H₅ on its Mn atom and 2 Cl fewer", "formula": "Mn₂₄C₄H₁₀Cl₄₆", "other_starts_relaxed_by_dft_lie_higher_by_eV": [0.09, 0.16], "bonded_neighbours_Å": {"Mn10": "C78 2.13, C71 2.27, Cl59 2.51, Cl28 2.54"}, "bonds_that_tie_it_to_the_surface_Å": {"Mn10": [2.51, 2.54]}, "ligands'_bonds_to_metal_atoms_Å": ["C₂H₅: C71–Mn10 2.27, C71–Mn22 2.22", "C₂H₅: C78–Mn10 2.13"], "rise_from_its_starting_place_Å": 0.13, "bader_charges_e": {"Mn10": 1.27, "C71": -0.55, "C78": -0.39, "sum over the ligands": -1.11}, "moments_muB": {"cell": 120.0, "Mn10": 4.63, "sizes on the other Mn": "4.60 to 4.64"}, "gap_eV": {"r²SCAN+rVV10": 1.53, "HSE06-D3(BJ)": 3.01}, "band_edges_from_the_vacuum_eV": {"r²SCAN+rVV10": {"highest_filled": -5.02, "lowest_empty": -3.49}, "HSE06-D3(BJ)": {"highest_filled": -5.7, "lowest_empty": -2.69}}, "dipole_e_Å": 0.17, "positions_Å": "Mn10 13.17 0.84 13.93; Mn22 15.81 2.49 13.78; Cl28 13.10 0.11 11.50; Cl59 15.50 -0.09 14.03; C71 13.72 3.01 14.31; C72 13.55 3.19 15.83; H73 12.72 2.95 13.84; H74 14.05 3.96 13.87; H75 14.50 3.47 16.30; H76 13.22 2.28 16.32; H77 12.82 3.97 16.07; C78 11.21 0.40 14.61; C79 10.41 1.49 15.33; H80 11.28 -0.50 15.24; H81 10.75 0.18 13.62; H82 10.77 1.61 16.35; H83 9.33 1.29 15.38; H84 10.53 2.46 14.83"}, {"state": "C₂H₆", "formula": "C₂H₆", "bonded_neighbours_Å": {"H1": "C2 1.09"}, "bader_charges_e": {"H1": -0.02, "C2": 0.06}}, {"state": "HCl", "formula": "HCl", "bonded_neighbours_Å": {"H1": "Cl2 1.28"}, "bader_charges_e": {"H1": 0.29, "Cl2": -0.29}}, {"state": "the surface without its Mn atom and 2 Cl", "formula": "Mn₂₃Cl₄₆", "bonded_neighbours_Å": {"Cl27": "Mn22 2.41, Mn23 2.41", "Cl58": "Mn21 2.30, Mn22 2.53", "Cl59": "Mn14 2.30, Mn23 2.53", "Mn22": "Cl27 2.41, Cl58 2.53, Cl52 2.53, Cl57 2.61, Cl48 2.61, Cl46 2.66", "Mn23": "Cl27 2.41, Cl59 2.53, Cl52 2.53, Cl44 2.61, Cl55 2.61, Cl50 2.66", "Mn21": "Cl58 2.30, Cl63 2.35, Cl57 2.43, Cl56 2.44", "Mn14": "Cl59 2.30, Cl60 2.35, Cl44 2.43, Cl45 2.44"}, "moments_muB": {"cell": 115.0, "sizes on the other Mn": "4.60 to 4.63"}, "gap_eV": {"r²SCAN+rVV10": 2.47, "HSE06-D3(BJ)": 4.17}, "dipole_e_Å": 0.17, "positions_Å": "Mn14 9.83 -2.12 13.86; Mn21 16.43 2.19 13.86; Mn22 15.44 -0.28 11.58; Mn23 12.49 -2.21 11.58; Cl27 13.07 0.13 11.41; Cl58 15.49 0.10 14.08; Cl59 12.12 -2.10 14.08"}, {"state": "Mn(C₂H₅)₂", "formula": "MnC₄H₁₀", "bonded_neighbours_Å": {"Mn1": "C2 2.06, C9 2.06"}, "bader_charges_e": {"Mn1": 1.08, "C2": -0.41, "C9": -0.41}, "moments_muB": {"molecule": 5.0, "Mn1": 4.86}, "homo_lumo_gap_eV": {"r²SCAN+rVV10": 2.51, "HSE06-D3(BJ)": 3.28}, "positions_Å": "Mn1 6.84 8.03 9.77; C2 7.19 8.39 11.76; C3 8.63 7.97 12.11; H4 6.49 7.84 12.40; H5 7.04 9.45 12.00; H6 9.37 8.52 11.51; H7 8.80 6.91 11.93; H8 8.89 8.16 13.16; C9 7.50 7.52 7.88; C10 9.03 7.51 7.86; H11 7.12 8.22 7.12; H12 7.12 6.54 7.59; H13 9.45 8.49 8.11; H14 9.45 7.23 6.89; H15 9.45 6.81 8.59"}, {"state": "MnCl₂", "formula": "MnCl₂", "bonded_neighbours_Å": {"Mn1": "Cl2 2.16, Cl3 2.16"}, "bader_charges_e": {"Mn1": 1.31, "Cl3": -0.66}, "moments_muB": {"molecule": 5.0, "Mn1": 4.75, "Cl2": 0.13, "Cl3": 0.13}}]}, "run_times": ["r²SCAN+rVV10 relaxation in our DFT code, with the learned potential PET-MAD choosing the steps, 9 runs (69 to 84 atoms): 179 to 434 s each on 16 vCPUs (AMD EPYC).", "r²SCAN+rVV10 single point in our DFT code, with a search for lower electronic states, 9 runs (69 to 84 atoms): 123 to 625 s each on 16 vCPUs (AMD EPYC, AMD EPYC 9755, Intel Xeon, Intel Xeon Platinum 8124M).", "search for low forms with the learned potential PET-MAD and D3(BJ), 7 runs (69 to 84 atoms): 584 to 1,800 s each on 16 vCPUs (AMD EPYC, Intel Xeon).", "search for low forms with the learned potential PET-MAD and D3(BJ) (72 atoms): 858 s on 32 vCPUs (AMD EPYC).", "rev-vdW-DF2 single point in our DFT code, with a search for lower electronic states, 5 runs (69 to 84 atoms): 45 to 128 s each on 16 vCPUs (AMD EPYC, AMD EPYC 9755, Intel Xeon 6975P-C).", "RPBE single point in our DFT code, with a search for lower electronic states, 5 runs (69 to 84 atoms): 33 to 188 s each on 16 vCPUs (AMD EPYC, Intel Xeon, Intel Xeon 6975P-C).", "HSE06-D3(BJ) single point in our DFT code, with a search for lower electronic states, 3 runs (69 to 72 atoms): 20 to 24 s each on one H200.", "ωB97M-V single point in our DFT code, with a search for lower electronic states, 2 runs (69 to 72 atoms): 53 to 66 s each on one H200.", "anneals by molecular dynamics, and relaxations with a learned potential, and not DFT, 4 runs (69 to 84 atoms): 85 to 120 s each on one shared H100.", "HSE06-D3(BJ) single point in our DFT code, with a search for lower electronic states, 2 runs (78 to 84 atoms): 872 to 1,001 s each on 16 vCPUs (Intel Xeon, Intel Xeon 6975P-C).", "a run of our DFT code that needed more memory (78 atoms): 1,215 s on 16 vCPUs (Intel Xeon).", "ωB97M-V single point in our DFT code, with a search for lower electronic states, 2 runs (69 to 78 atoms): 54 to 72 s each on one H100.", "ωB97M-V single point in our DFT code, with a search for lower electronic states (84 atoms): 2,044 s on 16 vCPUs (AMD EPYC 9755).", "search for a molecule's low forms with the learned potential OrbMol-v2, 4 runs (2 to 15 atoms): 9 to 94 s each on 8 vCPUs (AMD EPYC, Intel Xeon).", "r²SCAN+rVV10 relaxation of a molecule in our DFT code, with the learned potential OrbMol-v2 choosing the steps, 4 runs (2 to 15 atoms): 13 to 102 s each on 16 vCPUs (AMD EPYC).", "r²SCAN+rVV10 single point of a molecule in our DFT code, with a search for lower electronic states, 3 runs (2 to 8 atoms): 37 to 61 s each on 8 vCPUs (AMD EPYC).", "rev-vdW-DF2 single point of a molecule in our DFT code, with a search for lower electronic states, 3 runs (2 to 8 atoms): 21 to 35 s each on 8 vCPUs (AMD EPYC).", "RPBE single point of a molecule in our DFT code, with a search for lower electronic states, 3 runs (2 to 8 atoms): 9 to 20 s each on 8 vCPUs (AMD EPYC).", "HSE06-D3(BJ) single point of a molecule in our DFT code, with a search for lower electronic states, 2 runs (2 to 8 atoms): 17 to 24 s each on 8 vCPUs (AMD EPYC).", "ωB97M-V single point of a molecule in our DFT code, with a search for lower electronic states, 2 runs (2 to 8 atoms): 60 to 65 s each on 8 vCPUs (AMD EPYC).", "r²SCAN+rVV10 single point of a molecule in our DFT code, with a search for lower electronic states (15 atoms): 135 s on 16 vCPUs (Intel Xeon).", "rev-vdW-DF2 single point of a molecule in our DFT code, with a search for lower electronic states (15 atoms): 124 s on 16 vCPUs (Intel Xeon Platinum 8124M).", "RPBE single point of a molecule in our DFT code, with a search for lower electronic states (15 atoms): 47 s on 16 vCPUs (AMD EPYC 9755).", "HSE06-D3(BJ) single point of a molecule in our DFT code, with a search for lower electronic states (15 atoms): 45 s on 16 vCPUs (AMD EPYC).", "ωB97M-V single point of a molecule in our DFT code, with a search for lower electronic states (15 atoms): 142 s on 16 vCPUs (AMD EPYC).", "HSE06-D3(BJ) single point of a molecule in our DFT code, with a search for lower electronic states (3 atoms): 15 s on one H200.", "ωB97M-V single point of a molecule in our DFT code, with a search for lower electronic states (3 atoms): 23 s on one H200.", "r²SCAN+rVV10 single point of the bulk crystal in our DFT code, with a search for lower electronic states (3 atoms): 7 s on 16 vCPUs (AMD EPYC).", "rev-vdW-DF2 single point of the bulk crystal in our DFT code, with a search for lower electronic states (3 atoms): 6 s on 16 vCPUs (AMD EPYC).", "RPBE single point of the bulk crystal in our DFT code, with a search for lower electronic states (3 atoms): 6 s on 16 vCPUs (AMD EPYC).", "HSE06-D3(BJ) single point of the bulk crystal in our DFT code, with a search for lower electronic states (3 atoms): 14 s on one H100.", "ωB97M-V single point of the bulk crystal in our DFT code, with a search for lower electronic states (3 atoms): 23 s on one H200."]}